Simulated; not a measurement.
{"formula": "MgPd6Te", "space_group": "P4/mmm", "property": "band gap", "method": {"name": "HSE06, without phonons or spin–orbit coupling", "program": "dft", "known_error": "In our tests HSE06 closed several narrow gaps, of up to 0.3 eV, and an optical one of 0.75 eV. A zero can also be false where the real crystal has a lower symmetry."}, "notes": ["The calculation keeps the crystal's symmetry, so it could miss a gap that needs orbitals or charges to order, or atoms to pair."], "values": {"band_gap_eV": 0.0, "band_gap_with_spin_orbit_eV": null}, "structure": {"cell": {"a": 5.62, "c": 4.01}, "sites": [["Mg", "1a", 0, 0, 0], ["Pd", "2f", 0, 0.5, 0], ["Pd", "4k", 0.2457, 0.2457, 0.5], ["Te", "1c", 0.5, 0.5, 0]], "relaxed_in": "r²SCAN", "starting_structure": "a calculated one from the Alexandria database"}, "ground_state": {"method": "r²SCAN", "program": "dft", "energy_above_hull_meV_per_atom": 61, "band_gap_eV": 0.0, "band_gap_with_spin_orbit_eV": 0.0, "magnetic_order": "none"}, "notes_on_the_results": {"notes": ["HSE06 with spin–orbit coupling wasn't run, since so plain a metal would have no gap with it either."]}, "run_times": {"this_property": ["HSE06 single point with band energies (8 atoms, 175 k-points, bands at 13 k-points): 32 s on 16 vCPUs (AMD EPYC).", "HSE06 single point (8 atoms, 175 k-points): 15 s on 16 vCPUs (AMD EPYC).", "Together these used 13 vCPU-minutes."]}}